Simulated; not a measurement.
{"subject": "Segregation of Si to the coincidence interface of Cu(111) with Al-terminated α-Al2O3(0001)", "series": ["Guests at the coincidence interface of Cu(111) with Al-terminated α-Al2O3(0001), in which the guest changes", "Si at the interfaces of Cu (fcc), in which the other material or the faces that meet changes"], "method": "Plane-wave PAW r²SCAN, at a cutoff of 540 eV, with no spin–orbit coupling, zero-point energy or entropy. The periodic cell has 175 sites and one guest for every 0.72 nm² of the interface, 9.1 Å from its images. Its size is fixed, and its second interface, whose atoms are held, is 15.0 Å away across the Cu. The learned potential PET-MAD proposed forms at the interface from 64 starts. r²SCAN relaxed 8 of those forms, mostly the likeliest to be lowest. The perfect crystal, in a cell of 108 sites, was searched likewise. The starts had the guest both on sites and in holes, and an atom that it replaces goes to the perfect crystal. A guest beside a vacancy wasn't tried, and a large one may lie lower there. Nor was it tried on the sites of the Al2O3 or inside that, where it may lie lower. Relaxations ran to 0.015 eV/Å, looser than the program's default, on 6 k-points with a Gaussian smearing of 0.25 eV. Each energy is a single point on 33 k-points, at a smearing of 0.15 eV, with a search for lower electronic states, extrapolated to no smearing. In those the program solves a few k-points and interpolates to the rest, which isn't its default, and the search's trials take a coarser mesh. The other cells' meshes are about as dense. The other methods are such single points on r²SCAN's lowest structures, scaled to their own volume of Cu: PBEsol (510 eV, lengths × 0.9964) and RPBE (510 eV, lengths × 1.0269). Neighbours are an element's atoms up to 1.25 times as far as its nearest. A segregation energy is a form's energy less that of the guest's lowest form in the perfect crystal, so a negative one means that the interface binds it. Whether the guest would dissolve or precipitate isn't tested.", "known_errors": "In our tests on 6 cases at interfaces, twice the area moved the lowest segregation energy by 0.04 eV on average (8% of the mean size, and at most 0.11 eV), and the change in the work of separation by 0.07 eV on average (8% of the mean size, and at most 0.18 eV). Harder searches on other potentials found a form over 0.05 eV lower, in the bulk or at the interface, in none of 20 random cases, and on the faces in 4 of 20. None of those tests had a compound wire or SiO2. ", "lab_check": "Too few measurements could be compared to pass or fail our segregation energies at interfaces. Against the only one, a loosely measured enthalpy at Al's interface with Al₂O₃, r²SCAN bound the guest too weakly, by 57% of the measured size.", "clean_interface": {"method": "r²SCAN", "surface_cells_of_wire_and_partner": [13, 4], "angle_between_their_shortest_lattice_vectors_deg": 13.9, "wire_strain_percent": 0, "partner_principal_strains_percent": [-4.2, -4.2], "wire_thickness_A": 15.0, "partner_thickness_A": 10.1, "wire_atoms_in_a_full_layer": 13, "wire_atoms_added_at_the_interface": 4, "wires_outer_layers": [{"atoms": 4, "spacing_from_the_partners_first_layer_A": 0.79}, {"atoms": 13, "spacing_from_the_partners_first_layer_A": 2.64}], "pairs_across_the_interface": {"Cu-Al": {"shortest_A": 2.63, "within_3.04_A": {"pairs_per_nm2": 30.6, "mean_A": 2.77}}, "Cu-O": {"shortest_A": 2.0, "within_2.38_A": {"pairs_per_nm2": 16.7, "mean_A": 2.08}}}, "work_of_separation_J_m2": 1.68, "parted_face": "The faces keep the interface's own arrangement or number of atoms, so they aren't both perfect.", "work_of_adhesion_against_a_perfect_face_J_m2": 1.05, "work_of_parting_one_layer_within_the_wire_J_m2": 2.94, "found_by": "learned potentials' searches over translations and the number of the wire's atoms, with the lowest forms relaxed in r²SCAN. The orientation and termination were chosen, and the interface was kept sharp.", "works_between_the_materials": "They're of this form in a slab with the oxide's far face bare, since a second interface raises them."}, "in_the_perfect_crystal": [{"form": "in place of Cu", "r²SCAN": {"site_without_the_guest": {"neighbours": "12 Cu at a mean 2.53 Å", "Voronoi_volume_A3": 11.4}, "guest_to_neighbours_A": {"Cu": [2.52, 2.52, 2.52, 2.52, 2.52, 2.52, 2.52, 2.52, 2.52, 2.52, 2.52, 2.52]}, "guest_Voronoi_volume_A3": 11.3, "largest_move_of_the_host_A": 0.02, "guest_Bader_charge_e": 0.1}}], "at_the_interface": [{"form": "in place of Cu, 0.3 Å from the plane, towards the Al2O3", "such_places_per_nm2": 4.17, "r²SCAN": {"site_without_the_guest": {"neighbours": "3 O at a mean 2.09 Å, 3 Cu at a mean 2.42 Å and 4 Al at a mean 2.76 Å", "Voronoi_volume_A3": 11.8}, "guest_off_that_site_A": 0.37, "guest_to_neighbours_A": {"O": [1.72, 1.72, 1.76], "Cu": [2.24, 2.71, 2.77]}, "guest_Voronoi_volume_A3": 9.7, "largest_move_of_the_host_A": 0.27, "guest_Bader_charge_e": 2.01}}, {"form": "in place of Cu, 0.3 Å from the plane, towards the Al2O3 (the tightest site)", "such_places_per_nm2": 1.39, "r²SCAN": {"site_without_the_guest": {"neighbours": "3 O at a mean 2.07 Å, 3 Cu at a mean 2.39 Å and 4 Al at a mean 2.75 Å", "Voronoi_volume_A3": 11.4}, "guest_to_neighbours_A": {"O": [1.73, 1.73, 1.73]}, "guest_Voronoi_volume_A3": 9.1, "largest_move_of_the_host_A": 0.21, "guest_Bader_charge_e": 1.97, "segregation_energy_eV": -1.15}}, {"form": "in place of Cu, 1.7 Å from the plane", "such_places_per_nm2": 4.17, "r²SCAN": {"site_without_the_guest": {"neighbours": "10 Cu at a mean 2.48 Å", "Voronoi_volume_A3": 11.8}, "guest_to_neighbours_A": {"Cu": [2.2, 2.39, 2.4, 2.42, 2.44, 2.46, 2.51, 2.58, 2.58, 2.65]}, "guest_Voronoi_volume_A3": 11.5, "largest_move_of_the_host_A": 0.09, "guest_Bader_charge_e": 0.2, "segregation_energy_eV": -0.43}}, {"form": "in place of Cu, 1.6 Å from the plane", "such_places_per_nm2": 4.17, "r²SCAN": {"site_without_the_guest": {"neighbours": "10 Cu at a mean 2.51 Å and 2 Al at a mean 3.52 Å", "Voronoi_volume_A3": 12.9}, "guest_to_neighbours_A": {"Cu": [2.31, 2.42, 2.46, 2.49, 2.49, 2.49, 2.52, 2.53, 2.55, 2.56]}, "guest_Voronoi_volume_A3": 12.4, "largest_move_of_the_host_A": 0.12, "guest_Bader_charge_e": 0.12, "segregation_energy_eV": -0.28}}, {"form": "in place of Cu, 1.5 Å from the plane", "such_places_per_nm2": 4.17, "r²SCAN": {"site_without_the_guest": {"neighbours": "10 Cu at a mean 2.55 Å and 1 Al at a mean 2.68 Å", "Voronoi_volume_A3": 12.6}, "guest_to_neighbours_A": {"Cu": [2.38, 2.44, 2.48, 2.49, 2.51, 2.52, 2.55, 2.56, 2.57, 2.62], "Al": [2.83]}, "guest_Voronoi_volume_A3": 12.3, "largest_move_of_the_host_A": 0.19, "guest_Bader_charge_e": -0.17, "segregation_energy_eV": -0.15}}, {"form": "in place of Cu, 1.4 Å from the plane", "such_places_per_nm2": 4.17, "r²SCAN": {"site_without_the_guest": {"neighbours": "10 Cu at a mean 2.56 Å, 1 Al at a mean 2.92 Å and 3 O at a mean 3.74 Å", "Voronoi_volume_A3": 13.3}, "guest_to_neighbours_A": {"Cu": [2.37, 2.46, 2.47, 2.48, 2.49, 2.49, 2.55, 2.55, 2.57, 2.57], "Al": [3.11]}, "guest_Voronoi_volume_A3": 12.6, "largest_move_of_the_host_A": 0.21, "guest_Bader_charge_e": 0.06, "segregation_energy_eV": -0.1}}, {"form": "in place of Cu, 1.5 Å from the plane (the roomiest site)", "such_places_per_nm2": 1.39, "r²SCAN": {"site_without_the_guest": {"neighbours": "9 Cu at a mean 2.55 Å", "Voronoi_volume_A3": 14.7}, "guest_to_neighbours_A": {"Cu": [2.45, 2.45, 2.45, 2.48, 2.48, 2.48, 2.53, 2.53, 2.53]}, "guest_Voronoi_volume_A3": 14.2, "largest_move_of_the_host_A": 0.08, "guest_Bader_charge_e": 0.15, "segregation_energy_eV": 0.1}}], "cohesion": {"method": "The cell is parted between its two materials by 13 Å of vacuum, with a dipole correction, and relaxed. The change in the work of separation is the guest's energy on the faces less that in its lowest form at the interface (Rice and Wang's measure), so a positive one strengthens it and a negative one embrittles it. This is ideal brittle parting, with no plasticity, and it matters only as far as the guest gathers there. r²SCAN relaxed 5 of the potential's forms on the faces. The two materials stay joined at the cell's second interface.", "lab_check": "This sort missed its lab check, of the sign of a guest's effect on adhesion. With the guest in the lowest form that counted on either face, r²SCAN (in some cases r²SCAN+rVV10) had the right sign in 12 of 13 cases where it lowers a measured adhesion, and in 6 of 11 where it raises one (3 of 11 before we found values on oxides' faces unsound, and stopped counting them). With the guest kept on the wire's face those were 9 of 13 and 9 of 11. Most of the measurements are loose, and a bare face can be far more reactive than a real one.", "doubts": ["Some of these results are doubtful; see the notes after them."], "with_the_guest_on_the_face_of_the_wire": {"form": "in place of Cu, in the outermost plane of the face of Cu, which is only of adatoms", "r²SCAN": {"site_without_the_guest": {"neighbours": "6 Cu at a mean 2.44 Å"}, "guest_to_neighbours_A": {"Cu": [2.32, 2.32, 2.32, 2.46, 2.46, 2.47]}, "largest_move_of_the_host_A": 0.15, "guest_Bader_charge_e": 0.18, "change_in_work_function_eV": 0.18, "segregation_energy_eV": -0.63}, "at_this_coverage": {"r²SCAN": {"J_m2": 0.13, "percent_of_the_clean_work": 7.6}}}, "with_the_guest_on_the_face_of_the_other_material": "No value is given. In this cell a guest there can trade electrons with the wire, through the second interface, which it couldn't once they were parted. ", "notes_on_the_results": {"doubts": ["So its faces are metastable, and the value of a guest that disturbs them is unsure by up to about 0.6 eV."]}}, "structure": {"about": "The lowest form at the interface, relaxed in r²SCAN, in Å, from the guest outwards. The interface is normal to z.", "cell": [[8.849, 2.19, 0.0], [-6.321, 6.569, 0.0], [0.0, 0.0, 25.072]], "atoms": "Si 0.00 0.00 0.00; O 1.34 0.39 1.00; O -0.40 -1.31 1.04; O -0.98 1.04 1.04; Cu -0.72 0.41 -2.08; Al -0.04 0.06 2.64; Cu 0.60 -1.72 -2.00; Al 0.67 -2.65 0.32; Cu 1.84 0.48 -2.02; Al -2.65 0.80 0.33; Al 1.94 2.00 0.31; O 2.12 -2.17 1.18; O -3.02 -0.69 1.18; Al 2.51 -0.68 2.08; O 0.81 3.02 1.19; Al -1.95 -1.77 2.10; Cu -2.01 -1.79 -2.11; Al -0.66 2.62 2.10; Cu 0.63 2.65 -2.09; O 1.13 -1.03 3.34; O -1.55 -0.41 3.36; O 0.33 1.60 3.35; Cu -3.23 0.42 -2.10; Cu -1.94 2.56 -2.20; O 3.95 -0.21 1.12; O -2.29 -3.26 1.17; O 0.09 -4.04 1.16; Cu 3.13 -1.76 -2.20; O -3.61 1.96 1.19; Cu -0.68 -1.06 -4.17; Cu 0.56 1.16 -4.17; O -0.93 -2.76 3.33; O 2.86 0.68 3.32; O -2.02 2.25 3.33; Cu 3.17 -3.22 -0.33; Cu -0.61 -3.85 -2.35; Cu -4.48 -0.86 -0.35; Cu 1.84 -1.00 -4.17; Cu -1.93 1.13 -4.22; Cu 4.36 0.33 -2.38; Al 0.60 -2.51 4.30; Al 1.88 1.89 4.29; Al -2.58 0.80 4.30; Al 3.13 -3.23 2.44; O 3.48 -1.69 3.36; Al -1.29 -4.32 2.43; O -3.31 -2.10 3.36; Al -4.46 -1.03 2.44; Al 5.01 -1.39 0.41; O -0.27 3.97 3.37; O -4.11 0.49 3.38; Cu 3.08 1.16 -4.25; Cu 0.62 -3.19 -4.29; Al 2.51 -0.68 4.73; Cu -0.66 3.33 -4.22; Al -1.94 -1.77 4.74; Cu -3.20 -1.02 -4.26; Al -0.67 2.63 4.74; O 4.54 -2.91 1.17; O -5.45 0.03 1.22; Cu -4.50 2.66 -2.17; Cu -1.98 -3.21 -4.26; Cu 1.86 3.35 -4.25; Al -5.09 1.52 2.14; O 1.45 0.52 5.56; O -0.38 -1.46 5.57; O -1.17 1.11 5.56; Cu -5.76 0.42 -2.08; Cu 3.12 -3.24 -4.26; Cu 4.37 -1.07 -4.31; Cu -4.49 1.16 -4.20; Cu 5.62 -1.79 -2.11; Cu 0.58 -0.30 -6.26; O 1.98 -2.17 5.58; O -2.97 -0.57 5.59; O 0.89 2.92 5.58; O -4.69 2.88 3.38; Cu -1.94 -0.31 -6.30; Cu -0.68 1.88 -6.29; Al -0.03 0.06 6.64; Al 5.03 -1.40 4.28; O 0.18 -3.85 5.58; Cu -0.68 -2.49 -6.30; Cu 1.83 1.89 -6.29; O 3.25 2.20 5.58; O -3.53 1.83 5.59; O 4.06 -0.36 5.57; Cu 1.86 -2.48 -6.30; Cu 3.11 -0.30 -6.31; Al -5.09 1.52 4.74; Cu -3.21 1.87 -6.29; Al 0.60 -2.50 6.87; Al 1.86 1.88 6.86; Al -2.55 0.80 6.87; O -6.47 1.19 3.38; Cu 0.58 4.08 -6.30; Cu 7.31 -2.22 -0.36; Cu -4.48 -0.30 -6.30; O 4.60 -2.76 5.58; O 0.42 1.43 7.77; O -1.44 -0.23 7.79; O 0.92 -1.04 7.81; Al 3.12 -3.22 6.65; Al -1.30 -4.32 6.64; Al -4.46 -1.03 6.64; Cu 4.39 -2.51 -6.32; O 2.97 0.86 7.77; O -0.84 -2.95 7.79; Cu -0.67 0.42 -8.36; O -2.22 2.27 7.79; Cu 5.64 -0.30 -6.33; O 6.41 -1.08 5.58; Cu 1.85 0.43 -8.36; Cu 0.59 -1.76 -8.37; Al 5.01 -1.40 6.87; O 1.71 -3.53 7.79; Al 2.49 -0.66 8.34; Cu -5.73 1.89 -6.31; Al -1.93 -1.77 8.34; O 2.19 3.36 7.77; Al -0.65 2.61 8.34; O 3.57 -1.85 7.79; Cu -1.94 -1.76 -8.37; O -3.99 0.34 7.81; Cu 0.59 2.62 -8.36; Cu -3.21 0.42 -8.37; Cu -1.94 2.61 -8.37; Cu 3.12 -1.77 -8.38; Cu -0.67 -3.95 -8.37; O 5.34 0.08 7.79; Cu 4.38 0.43 -8.37; Cu -4.46 2.62 -8.36; Al -5.10 1.51 8.34; Cu -5.74 0.42 -8.36; O 6.13 -2.41 7.81; Cu 5.65 -1.77 -8.39; Cu -0.71 0.42 10.40; Cu 0.59 1.15 -10.42; Cu -0.67 -1.03 -10.44; Cu 0.61 -1.71 10.40; Cu 1.85 -1.03 -10.45; Cu -1.94 1.16 -10.42; Cu 1.91 0.43 10.61; Cu -3.25 0.41 10.40; Cu 0.61 -3.22 -10.42; Cu 0.58 2.57 10.61; Cu 3.13 1.15 -10.42; Cu -3.20 -1.04 -10.44; Cu -0.66 3.34 -10.45; Cu -1.94 2.59 10.55; Cu -1.93 -1.77 10.73; Cu -1.93 -3.22 -10.45; Cu 1.86 3.35 -10.42; Cu -0.65 -3.92 10.40; Cu 3.15 -1.76 10.55; Cu 4.42 0.40 10.40; Cu 4.38 -1.05 -10.43; Cu 3.12 -3.23 -10.45; Cu -4.47 1.15 -10.45; Cu -4.47 2.63 10.55; Cu 5.69 -1.80 10.40; Cu -5.75 0.46 10.61; Cu 0.57 -0.30 -12.52; Cu -0.67 1.86 -12.48; Cu -1.95 -0.26 -12.48; Cu 1.86 1.89 -12.44; Cu -0.62 -2.50 -12.48; Cu 3.15 -0.30 -12.48; Cu 1.86 -2.48 -12.51; Cu -3.21 1.88 -12.51; Cu 0.61 4.10 -12.53; Cu -4.45 -0.33 -12.52; Cu 4.40 -2.50 -12.51; Cu 5.62 -0.34 -12.49; Cu -5.74 1.90 -12.48"}, "run_times": ["relaxations with the learned potential PET-MAD, which propose the guest's sites, 3 runs (108 to 175 atoms): 118 to 699 s each on 16 vCPUs (AMD EPYC, Intel Xeon).", "r²SCAN relaxation, 5 runs (108 to 175 atoms): 102 to 287 s each on 8 vCPUs (AMD EPYC).", "r²SCAN single point, with a search for lower electronic states, in the DFT code, 2 runs (108 to 175 atoms): 44 to 92 s each on one H200.", "r²SCAN single point, with a search for lower electronic states, in the DFT code, 9 runs (108 to 175 atoms): 704 to 6,233 s each on 16 vCPUs (AMD EPYC, Intel Xeon).", "PBEsol stresses of the perfect crystal, for its lattice, in the DFT code (1 atoms): 4 s on 16 vCPUs (AMD EPYC).", "PBEsol single point, with a search for lower electronic states, in the DFT code, 4 runs (108 to 175 atoms): 21 to 65 s each on one H200.", "RPBE stresses of the perfect crystal, for its lattice, in the DFT code (1 atoms): 5 s on 16 vCPUs (AMD EPYC).", "RPBE single point, with a search for lower electronic states, in the DFT code, 3 runs (108 to 175 atoms): 28 to 33 s each on one H200.", "r²SCAN relaxation, 13 runs (175 to 176 atoms): 191 to 695 s each on 16 vCPUs (AMD EPYC, Intel Xeon).", "PBEsol single point, with a search for lower electronic states, in the DFT code (175 atoms): 1,084 s on 16 vCPUs (Intel Xeon).", "RPBE single point, with a search for lower electronic states, in the DFT code (175 atoms): 1,022 s on 16 vCPUs (Intel Xeon).", "r²SCAN relaxation (175 atoms): 19 s on one H200.", "r²SCAN relaxation, 5 runs (175 to 176 atoms): 18 to 28 s each on one H100.", "r²SCAN single point, with a search for lower electronic states, in the DFT code, in which at least one calculation stopped for want of memory, 2 runs: 179 to 250 s each on 16 vCPUs (Intel Xeon).", "r²SCAN single point, with a search for lower electronic states, in the DFT code, 3 runs (175 to 176 atoms): 91 to 94 s each on one H100.", "PBEsol single point, with a search for lower electronic states, in the DFT code, 2 runs (175 atoms): 53 to 62 s each on one H100.", "RPBE single point, with a search for lower electronic states, in the DFT code, 3 runs (175 atoms): 57 to 59 s each on one H100."]}